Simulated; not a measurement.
{"formula": "Sn4Te2SeS", "space_group": "P2/m", "property": "electric field gradients and quadrupole couplings", "method": {"name": "r²SCAN+rVV10", "program": "dft", "known_error": "These runs use's own PAW data, which differ from the ground state's."}, "notes": ["The gradients are for atoms at rest. Vzz is the tensor's principal value of largest size. A coupling is the size of eQVzz/h, for the isotope's tabulated quadrupole moment Q (Stone, IAEA, INDC(NDS)-0833, 2021). A site's number counts its element's sites in the structure's order.", "Spin–orbit coupling is left out, which can move the gradients at and beside Sn and Te. In our tests it moved some heavy elements' by next to nothing, and Bi's in Bi₂Se₃ by over half.", "The remaining notes are on the crystal's structure and ground state.", "The ground state's two gaps alone don't show whether spin–orbit coupling has inverted the bands."], "caution": "The crystal's structure or ground state is in some doubt; see the notes after the results.", "values": {"sites": {"Sn1": {"Vzz_1e21_V_per_m2": 2.26, "asymmetry": 0.05}, "Sn2": {"Vzz_1e21_V_per_m2": -2.27, "asymmetry": 0.18}, "Te1": {"Vzz_1e21_V_per_m2": 6.04, "asymmetry": 0.33}, "Te2": {"Vzz_1e21_V_per_m2": 7.33, "asymmetry": 0.35}, "Se": {"Vzz_1e21_V_per_m2": -5.61, "asymmetry": 0.25}, "S": {"Vzz_1e21_V_per_m2": -2.06, "asymmetry": 0.22, "Vzz_axis": "at 63° to its shortest bond (to Sn)", "isotope": "33S", "quadrupole_coupling_size_MHz": 3.46, "highest_NQR_line_MHz": 1.74}}}, "structure": {"cell": {"a": 7.446, "b": 4.327, "c": 7.492, "beta": 109.6}, "sites": [["Sn", "2m", 0.2706, 0, 0.7518], ["Sn", "2n", 0.273, 0.5, 0.2622], ["Te", "1a", 0, 0, 0], ["Te", "1f", 0, 0.5, 0.5], ["Se", "1e", 0.5, 0.5, 0], ["S", "1g", 0.5, 0, 0.5]], "relaxed_in": "r²SCAN+rVV10", "starting_structure": "a calculated one from the Alexandria database"}, "ground_state": {"method": "r²SCAN+rVV10", "program": "dft", "energy_above_hull_meV_per_atom": 50, "magnetic_order": "none"}, "notes_on_the_results": {"notes": ["By Löwdin's projections in the DFT code, S's p orbital along the axis of Vzz holds 1.56 electrons, and the two across it 1.51 each on average. These counts move charge from anions to cations, so they compare only between sites with like neighbours, and to about 0.03 electron. In our tests an imbalance of under 0.2 electron followed the gradient poorly.", "At Sn1, Sn2, Te1, Te2 and Se, a coarser mesh of k-points may change the gradient by up to a quarter, or by 0.04 × 10²¹ V/m² where it is small.", "The remaining notes are on the crystal's structure and ground state.", "The ground state's bands, in r²SCAN+rVV10, touch or overlap only slightly, and that functional can close a real gap."]}, "run_times": {"this_property": ["r²SCAN+rVV10 single point with electric field gradients (8 atoms, 1,760 k-points): 28 s on 16 vCPUs (Intel Xeon).", "r²SCAN+rVV10 single point with electric field gradients on a coarser k-mesh as a check (8 atoms, 864 k-points): 2.2 min on 4 vCPUs (Intel Xeon).", "r²SCAN+rVV10 single point (8 atoms, 384 k-points): 17 s on 16 vCPUs (AMD EPYC).", "Together these used 21 vCPU-minutes."]}}